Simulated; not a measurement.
{"formula": "C8H10N4NiO6S2", "space_group": "P-1", "property": "Bader charges", "method": {"name": "r²SCAN+rVV10, with Bader's analysis of the density", "program": "our DFT code", "known_error": "In our tests on over 100 crystals, our DFT code's and VASP's mean charges of an element differed by 0.01 e in the median, and by about 0.3 e at most, in perchlorates, where our DFT code's match a calculation with all the electrons."}, "notes": ["Sites are numbered by element in the order of the structure's list, and are given only where an element's atoms differ by 0.05 e or more.", "A Bader charge is not an oxidation state: in a salt it's usually smaller, and in an alloy it also counts how the atoms share the space.", "Our own script averages the atoms' charges, and gives any maximum of the density on a bond between two like atoms of a non-metal or metalloid to those atoms.", "The remaining notes are on the crystal's structure and ground state.", "Without a U, the gap in r²SCAN+rVV10 of a compound with moments on an open d shell can be several times too narrow.", "r²SCAN+rVV10 can choose the wrong magnetic order, or give one to a crystal that really has none."], "caution": "The crystal's structure or ground state is in some doubt; see the notes after the results.", "values": {"mean_charges_e": {"Ni": 1.28, "C": 0.84, "O": -1.26, "N": -1.36, "H": 0.5, "S": 0.01}, "charges_of_unlike_sites_e": {"C1": 1.26, "C2": 0.03, "C3": 0.81, "C4": 1.26, "H1": 0.54, "H2": 0.13, "H3": 0.64, "H4": 0.63, "H5": 0.54}, "mean_basin_volumes_Å3": {"Ni": 9.8, "C": 7.2, "O": 16.1, "N": 13.1, "H": 2.6, "S": 27.8}}, "structure": {"cell": {"a": 6.906, "b": 6.887, "c": 7.143, "alpha": 91.32, "beta": 104.16, "gamma": 114.19}, "sites": [["Ni", "1a", 0, 0, 0], ["C", "2i", 0.1091, 0.8006, 0.6556], ["C", "2i", 0.1833, 0.6509, 0.7294], ["C", "2i", 0.2609, 0.8027, 0.3833], ["C", "2i", 0.3102, 0.5899, 0.6379], ["O", "2i", -0.0042, 0.1174, 0.2715], ["O", "2i", 0.2321, 0.2917, 0.9896], ["O", "2i", 0.399, 0.4653, 0.7], ["N", "2i", 0.149, 0.8665, 0.4812], ["N", "2i", 0.3447, 0.6698, 0.467], ["H", "2i", 0.0884, 0.9709, 0.4149], ["H", "2i", 0.1536, 0.5911, 0.8627], ["H", "2i", 0.2924, 0.3328, 0.8773], ["H", "2i", 0.3548, 0.3644, 0.1065], ["H", "2i", 0.4379, 0.6214, 0.4007], ["S", "2i", 0.2991, 0.888, 0.1699]], "relaxed_in": "r²SCAN+rVV10", "starting_structure": "a measured one from the Crystallography Open Database"}, "ground_state": {"method": "r²SCAN+rVV10", "program": "our DFT code", "energy_above_hull_meV_per_atom": 128, "magnetic_order": "ferromagnetic", "kind_of_order_is_decided_in_this_method": false}, "notes_on_the_results": {"notes": ["The remaining notes are on the crystal's structure and ground state.", "The magnetic order is undecided, since the lowest states are too close to rank with confidence.", "The gap depends on the order: in r²SCAN+rVV10 and on the same k-points, another state, with opposed spins and no net moment, has a gap that is 0.06 eV wider."]}, "run_times": {"this_property": ["Our DFT code, r²SCAN+rVV10 single point with Bader charges (31 atoms, 160 k-points, spin-polarised): 69 s on 16 vCPUs (AMD EPYC)."]}}